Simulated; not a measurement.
{"material": "In₀.₃₇₅Al₀.₆₂₅N/GaN on GaN(10−10)", "family": "junctions of wurtzite nitrides and oxides", "design": {"substrate": "GaN", "face": "10-10", "first": "In0.375Al0.625N", "second": "GaN"}, "junction": "In₀.₃₇₅Al₀.₆₂₅N/GaN on GaN(10−10)", "substrate": "GaN", "face": "10-10", "method": "VASP 6.6.1, with our DFT code for larger cells. Each layer is strained to the substrate's lattice and relaxed in r²SCAN+rVV10. Its band edges are HSE06's, plus the shift that spin–orbit coupling gives the valence edge in r²SCAN. A superlattice of the two, relaxed in r²SCAN, lines them up. An alloy's conduction edge is the centre of its lowest unfolded valley. For the first layer, our DFT code then relaxed the small cell and several random ones of 256 atoms in r²SCAN+rVV10, under the same strain, and calculated their levels in HSE06. The random cells' mean edges take the place of the small cell's. They are lined up with that cell by the mean potential at their atoms. The two programs' energies are matched at the small cell's highest filled and lowest empty levels, and our DFT code's unfolded weights are scaled to match VASP's in the small cell. The superlattice, the spin–orbit shift and the structures that are shown are the small cell's.", "check_against_measurements": {"summary": "Against ten measured wurtzite junctions, all with GaN or ZnO as one side, changes in the barrier for holes were worse than predicting none. That comes from ScAlN on GaN, which missed a second-hand value (Jin et al., 2020, as quoted by Lonergan et al., 2026) by 0.79 eV. Our DFT code gives the same barrier within 0.01, and the cause is unchecked. Scandium was left out of these rules after that was seen. The other nine missed by 0.07 on average, where their measured barriers average only 0.11 and none is over 0.25, so they miss the bar too. Of four barriers for electrons, two came out at about half the measured value, and one at over twice it. Larger barriers are unchecked, and the gaps weren't scored.", "properties": {"barrier for electrons": {"bar": "missed, with only four measured junctions against the six needed, which were 0.18 eV off on barriers that average 0.33", "least_change_taken_as_resolved": "0.35 eV"}, "barrier for holes": {"bar": "missed, with an error in a change of 0.25 eV, or 0.09 without one junction with scandium, where predicting no change has 0.17 and the bar is half of that", "least_change_taken_as_resolved": "0.35 eV"}}, "failed": {"barrier for holes, counting one junction with scandium, which was then left out of the family": "an error in a change of 0.25 eV, against a bar of 0.09 and 0.17 for predicting no change"}}, "limits": "The atoms are at rest and the interfaces abrupt. Each layer is taken as coherent and uniform, whether or not it could be grown so. This method's gaps are mostly too small, by up to about 0.3 eV in cubic III–V compounds, 0.5 in cubic II–VI ones and 0.9 in ZnO, so it can close a narrow gap that is really open. In the first layer, the small cell lines indium up in a chain, which tends to lift and split its top valence levels. That is why the edges are from larger cells. The splitting and the structures that are shown, the superlattice's too, have the chain, and aren't the random alloy's. The random cells' standard errors are only from the scatter between them, and their edges aren't known to have converged with their size. In the first layer, the highest level of some random cells is a tail state with little of Γ's weight, and their band itself lies lower. The check against measurements was made without the larger cells, so it doesn't test that step.", "definition": "A barrier is the step in energy that a carrier meets in passing from the first layer into the second, as the mean of the superlattice's two interfaces. For electrons it is the second layer's conduction edge less the first's, and for holes the first layer's valence edge less the second's.", "barriers_eV": {"HSE06": {"electrons": 0.4, "holes": -0.125}, "HSE06 with spin–orbit coupling": {"electrons": 0.4, "holes": -0.131}}, "alignment_as_calculated": "of type II, with electrons in the first layer and holes in the second, whose edges lie 2.82 eV apart, though its smaller barrier is near enough to zero for the method's error to change the type", "first_layer": {"material": "In0.375Al0.625N", "cell": "one special quasirandom structure of 32 atoms, and 12 random cells of 256 for its edges", "unstrained_a_by_Vegards_law_A": 3.267, "mean_strain_in_plane_percent": -1.95, "strain_along_growth_axis_percent": 1.48, "mean_tensile_stress_in_plane_GPa": -7.5, "mean_bond_lengths_A": {"Al–N": 1.907, "In–N": 2.102}, "band_gap_eV": {"HSE06": 2.949, "HSE06 with spin–orbit coupling": 2.953}, "standard_errors_of_the_random_cells_mean_eV": {"valence_edge": 0.017, "conduction_edge": 0.004, "gap": 0.019}, "small_cells_HSE06_valleys_above_its_own_conduction_edge_eV": {"Γ": [0.0], "U": [2.16, 2.26, 2.14], "M": [2.78, 3.18, 2.84], "K": [2.84]}, "small_cells_r2SCAN_splitting_of_top_two_valence_bands_by_strain_and_its_low_symmetry_eV": 0.178, "small_cells_own_highest_level_above_the_valence_edge_eV": 0.121, "structure_before_relaxing": {"cell_A": [[10.362, 0.0, 0.0], [0.0, 6.364, 0.0], [0.0, -3.182, 5.726]], "symbols": ["In", "N", "Al", "N", "Al", "N", "In", "N", "Al", "N", "Al", "N", "Al", "N", "Al", "N", "Al", "N", "In", "N", "Al", "N", "Al", "N", "Al", "N", "In", "N", "In", "N", "In", "N"], "positions_A": [[1.295, 0.0, 1.909], [3.238, 0.0, 1.909], [3.886, 1.591, 0.954], [0.648, 1.591, 0.954], [1.295, -1.591, 4.772], [3.238, -1.591, 4.772], [3.886, 0.0, 3.817], [0.648, 0.0, 3.817], [1.295, 3.182, 1.909], [3.238, 3.182, 1.909], [3.886, 4.773, 0.954], [0.648, 4.773, 0.954], [1.295, 1.591, 4.772], [3.238, 1.591, 4.772], [3.886, 3.182, 3.817], [0.648, 3.182, 3.817], [6.476, 0.0, 1.909], [8.419, 0.0, 1.909], [9.067, 1.591, 0.954], [5.829, 1.591, 0.954], [6.476, -1.591, 4.772], [8.419, -1.591, 4.772], [9.067, 0.0, 3.817], [5.829, 0.0, 3.817], [6.476, 3.182, 1.909], [8.419, 3.182, 1.909], [9.067, 4.773, 0.954], [5.829, 4.773, 0.954], [6.476, 1.591, 4.772], [8.419, 1.591, 4.772], [9.067, 3.182, 3.817], [5.829, 3.182, 3.817]]}, "structure_after_relaxing": {"cell_A": [[10.362, 0.0, 0.0], [0.0, 6.364, 0.0], [0.0, -3.182, 5.742]], "symbols": ["In", "N", "Al", "N", "Al", "N", "In", "N", "Al", "N", "Al", "N", "Al", "N", "Al", "N", "Al", "N", "In", "N", "Al", "N", "Al", "N", "Al", "N", "In", "N", "In", "N", "In", "N"], "positions_A": [[1.303, 0.012, 1.953], [3.398, 0.016, 1.768], [3.92, 1.587, 0.921], [0.761, 1.732, 0.869], [1.339, -1.595, 4.818], [3.207, -1.703, 4.897], [3.865, -0.015, 3.817], [0.626, -0.025, 3.982], [1.434, 3.167, 1.889], [3.327, 3.167, 1.917], [3.876, 4.777, 0.951], [0.828, 4.628, 0.882], [1.338, 1.573, 4.811], [3.234, 1.702, 4.883], [3.805, 3.199, 3.842], [0.922, 3.177, 3.781], [6.417, -0.006, 1.928], [8.328, -0.003, 2.103], [8.988, 1.607, 0.929], [5.833, 1.588, 0.907], [6.409, -1.59, 4.748], [8.285, -1.496, 4.711], [9.032, -0.026, 3.846], [5.94, -0.107, 3.731], [6.286, 3.196, 1.933], [8.127, 3.177, 1.959], [9.066, 4.744, 0.981], [5.757, 4.79, 1.075], [6.426, 1.629, 4.8], [8.524, 1.487, 4.732], [9.139, 3.206, 3.763], [5.69, 3.319, 3.75]]}}, "second_layer": {"material": "GaN", "cell": "four atoms", "unstrained_a_by_Vegards_law_A": 3.182, "mean_strain_in_plane_percent": 0.0, "strain_along_growth_axis_percent": -0.0, "mean_tensile_stress_in_plane_GPa": 0.0, "mean_bond_lengths_A": {"Ga–N": 1.947}, "band_gap_eV": {"HSE06": 3.224, "HSE06 with spin–orbit coupling": 3.222}, "HSE06_valleys_above_conduction_edge_eV": {"Γ": [-0.0], "U": [2.18, 2.18, 2.18], "K": [3.11], "M": [3.15, 3.15, 3.15]}, "r2SCAN_splitting_of_top_two_valence_bands_eV": 0.004, "structure_before_relaxing": {"cell_A": [[5.181, 0.0, 0.0], [0.0, 3.182, 0.0], [0.0, -1.591, 2.756]], "symbols": ["Ga", "N", "Ga", "N"], "positions_A": [[1.295, 0.0, 1.837], [3.238, 0.0, 1.837], [3.886, 1.591, 0.919], [0.648, 1.591, 0.919]]}, "structure_after_relaxing": {"cell_A": [[5.181, 0.0, 0.0], [0.0, 3.182, 0.0], [0.0, -1.591, 2.756]], "symbols": ["Ga", "N", "Ga", "N"], "positions_A": [[1.291, 0.0, 1.837], [3.243, 0.0, 1.837], [3.881, 1.591, 0.919], [0.652, 1.591, 0.919]]}}, "superlattice_before_relaxing": {"cell_A": [[10.362, 0.0, 0.0], [0.0, 6.364, 0.0], [0.0, 0.0, 22.507]], "symbols": ["In", "N", "Al", "N", "Al", "N", "In", "N", "Al", "N", "Al", "N", "Al", "N", "Al", "N", "Al", "N", "In", "N", "Al", "N", "Al", "N", "Al", "N", "In", "N", "In", "N", "In", "N", "In", "N", "Al", "N", "Al", "N", "In", "N", "Al", "N", "Al", "N", "Al", "N", "Al", "N", "Al", "N", "In", "N", "Al", "N", "Al", "N", "Al", "N", "In", "N", "In", "N", "In", "N", "Ga", "N", "Ga", "N", "Ga", "N", "Ga", "N", "Ga", "N", "Ga", "N", "Ga", "N", "Ga", "N", "Ga", "N", "Ga", "N", "Ga", "N", "Ga", "N", "Ga", "N", "Ga", "N", "Ga", "N", "Ga", "N", "Ga", "N", "Ga", "N", "Ga", "N", "Ga", "N", "Ga", "N", "Ga", "N", "Ga", "N", "Ga", "N", "Ga", "N", "Ga", "N", "Ga", "N", "Ga", "N", "Ga", "N", "Ga", "N", "Ga", "N", "Ga", "N"], "positions_A": [[1.303, 0.012, 1.953], [3.398, 0.016, 1.768], [3.92, 1.587, 0.921], [0.761, 1.732, 0.869], [1.339, 4.769, 4.818], [3.207, 4.661, 4.897], [3.865, 6.349, 3.817], [0.626, 6.339, 3.982], [1.434, 3.167, 1.889], [3.327, 3.167, 1.917], [3.876, 4.777, 0.951], [0.828, 4.628, 0.882], [1.338, 1.573, 4.811], [3.234, 1.702, 4.883], [3.805, 3.199, 3.842], [0.922, 3.177, 3.781], [6.417, 6.358, 1.928], [8.328, 6.361, 2.103], [8.988, 1.607, 0.929], [5.833, 1.588, 0.907], [6.409, 4.774, 4.748], [8.285, 4.868, 4.711], [9.032, 6.338, 3.846], [5.94, 6.257, 3.731], [6.286, 3.196, 1.933], [8.127, 3.177, 1.959], [9.066, 4.744, 0.981], [5.757, 4.79, 1.075], [6.426, 1.629, 4.8], [8.524, 1.487, 4.732], [9.139, 3.206, 3.763], [5.69, 3.319, 3.75], [1.303, 3.194, 7.696], [3.398, 3.198, 7.51], [3.92, 4.769, 6.664], [0.761, 4.914, 6.611], [1.339, 1.587, 10.56], [3.207, 1.479, 10.639], [3.865, 3.167, 9.559], [0.626, 3.157, 9.724], [1.434, 6.349, 7.631], [3.327, 6.349, 7.659], [3.876, 1.595, 6.694], [0.828, 1.446, 6.625], [1.338, 4.755, 10.553], [3.234, 4.884, 10.626], [3.805, 0.017, 9.584], [0.922, 6.359, 9.523], [6.417, 3.176, 7.67], [8.328, 3.179, 7.845], [8.988, 4.789, 6.671], [5.833, 4.77, 6.649], [6.409, 1.592, 10.49], [8.285, 1.686, 10.453], [9.032, 3.156, 9.588], [5.94, 3.075, 9.473], [6.286, 0.014, 7.676], [8.127, 6.359, 7.701], [9.066, 1.562, 6.723], [5.757, 1.608, 6.817], [6.426, 4.811, 10.542], [8.524, 4.669, 10.474], [9.139, 0.024, 9.506], [5.69, 0.137, 9.492], [1.291, 0.0, 13.322], [3.243, -0.0, 13.322], [3.881, 1.591, 12.403], [0.652, 1.591, 12.403], [1.291, 4.773, 16.077], [3.243, 4.773, 16.077], [3.881, 6.364, 15.159], [0.652, 0.0, 15.159], [1.291, 3.182, 18.833], [3.243, 3.182, 18.833], [3.881, 4.773, 17.914], [0.652, 4.773, 17.914], [1.291, 1.591, 21.589], [3.243, 1.591, 21.589], [3.881, 3.182, 20.67], [0.652, 3.182, 20.67], [1.291, 3.182, 13.322], [3.243, 3.182, 13.322], [3.881, 4.773, 12.403], [0.652, 4.773, 12.403], [1.291, 1.591, 16.077], [3.243, 1.591, 16.077], [3.881, 3.182, 15.159], [0.652, 3.182, 15.159], [1.291, 0.0, 18.833], [3.243, -0.0, 18.833], [3.881, 1.591, 17.914], [0.652, 1.591, 17.914], [1.291, 4.773, 21.589], [3.243, 4.773, 21.589], [3.881, 6.364, 20.67], [0.652, -0.0, 20.67], [6.472, 0.0, 13.322], [8.424, -0.0, 13.322], [9.062, 1.591, 12.403], [5.833, 1.591, 12.403], [6.472, 4.773, 16.077], [8.424, 4.773, 16.077], [9.062, 6.364, 15.159], [5.833, 0.0, 15.159], [6.472, 3.182, 18.833], [8.424, 3.182, 18.833], [9.062, 4.773, 17.914], [5.833, 4.773, 17.914], [6.472, 1.591, 21.589], [8.424, 1.591, 21.589], [9.062, 3.182, 20.67], [5.833, 3.182, 20.67], [6.472, 3.182, 13.322], [8.424, 3.182, 13.322], [9.062, 4.773, 12.403], [5.833, 4.773, 12.403], [6.472, 1.591, 16.077], [8.424, 1.591, 16.077], [9.062, 3.182, 15.159], [5.833, 3.182, 15.159], [6.472, 0.0, 18.833], [8.424, -0.0, 18.833], [9.062, 1.591, 17.914], [5.833, 1.591, 17.914], [6.472, 4.773, 21.589], [8.424, 4.773, 21.589], [9.062, 6.364, 20.67], [5.833, -0.0, 20.67]]}, "superlattice_after_relaxing": {"cell_A": [[10.362, 0.0, 0.0], [0.0, 6.364, 0.0], [0.0, 0.0, 22.507]], "symbols": ["In", "N", "Al", "N", "Al", "N", "In", "N", "Al", "N", "Al", "N", "Al", "N", "Al", "N", "Al", "N", "In", "N", "Al", "N", "Al", "N", "Al", "N", "In", "N", "In", "N", "In", "N", "In", "N", "Al", "N", "Al", "N", "In", "N", "Al", "N", "Al", "N", "Al", "N", "Al", "N", "Al", "N", "In", "N", "Al", "N", "Al", "N", "Al", "N", "In", "N", "In", "N", "In", "N", "Ga", "N", "Ga", "N", "Ga", "N", "Ga", "N", "Ga", "N", "Ga", "N", "Ga", "N", "Ga", "N", "Ga", "N", "Ga", "N", "Ga", "N", "Ga", "N", "Ga", "N", "Ga", "N", "Ga", "N", "Ga", "N", "Ga", "N", "Ga", "N", "Ga", "N", "Ga", "N", "Ga", "N", "Ga", "N", "Ga", "N", "Ga", "N", "Ga", "N", "Ga", "N", "Ga", "N", "Ga", "N", "Ga", "N", "Ga", "N", "Ga", "N", "Ga", "N"], "positions_A": [[1.309, -0.004, 1.972], [3.411, 0.001, 1.743], [3.929, 1.614, 0.967], [0.773, 1.751, 0.963], [1.349, 4.771, 4.838], [3.219, 4.668, 4.901], [3.868, 6.349, 3.807], [0.643, 6.343, 4.005], [1.442, 3.182, 1.951], [3.342, 3.187, 1.954], [3.928, 4.756, 0.955], [0.772, 4.609, 0.959], [1.348, 1.58, 4.826], [3.249, 1.703, 4.88], [3.826, 3.209, 3.859], [0.925, 3.183, 3.821], [6.441, 6.344, 1.934], [8.343, 6.36, 2.119], [9.016, 1.595, 0.93], [5.832, 1.589, 1.025], [6.426, 4.776, 4.763], [8.302, 4.871, 4.739], [9.051, 6.34, 3.866], [5.944, 6.239, 3.73], [6.319, 3.213, 1.94], [8.155, 3.183, 1.938], [9.017, 4.767, 0.916], [5.828, 4.786, 0.976], [6.439, 1.623, 4.783], [8.538, 1.495, 4.752], [9.146, 3.216, 3.761], [5.714, 3.333, 3.752], [1.313, 3.195, 7.714], [3.411, 3.198, 7.505], [3.929, 4.771, 6.663], [0.766, 4.907, 6.622], [1.288, 1.555, 10.526], [3.15, 1.459, 10.555], [3.87, 3.166, 9.561], [0.617, 3.159, 9.74], [1.427, 6.352, 7.622], [3.33, 6.352, 7.637], [3.888, 1.598, 6.688], [0.83, 1.457, 6.632], [1.285, 4.786, 10.527], [3.18, 4.9, 10.548], [3.805, 0.016, 9.539], [0.877, 6.357, 9.476], [6.426, 3.175, 7.668], [8.334, 3.182, 7.908], [8.996, 4.789, 6.71], [5.847, 4.77, 6.653], [6.448, 1.59, 10.465], [8.331, 1.697, 10.602], [9.04, 3.159, 9.668], [5.951, 3.069, 9.467], [6.299, 0.015, 7.669], [8.139, 6.362, 7.755], [9.068, 1.569, 6.757], [5.774, 1.607, 6.807], [6.462, 4.809, 10.514], [8.561, 4.657, 10.621], [9.108, 0.021, 9.592], [5.701, 0.136, 9.48], [1.286, 0.007, 13.297], [3.23, 0.015, 13.34], [3.874, 1.564, 12.362], [0.641, 1.565, 12.31], [1.289, 4.772, 16.056], [3.241, 4.769, 16.077], [3.879, 6.367, 15.164], [0.643, -0.001, 15.135], [1.287, 3.182, 18.821], [3.237, 3.183, 18.85], [3.875, 4.774, 17.923], [0.651, 4.776, 17.902], [1.333, 1.62, 21.617], [3.289, 1.61, 21.676], [3.879, 3.182, 20.686], [0.654, 3.18, 20.66], [1.284, 3.164, 13.265], [3.232, 3.161, 13.288], [3.827, 4.793, 12.402], [0.696, 4.786, 12.335], [1.288, 1.588, 16.062], [3.237, 1.592, 16.086], [3.871, 3.176, 15.142], [0.653, 3.177, 15.121], [1.287, -0.002, 18.847], [3.237, -0.001, 18.867], [3.874, 1.589, 17.928], [0.651, 1.585, 17.907], [1.331, 4.743, 21.613], [3.285, 4.756, 21.67], [3.87, 6.365, 20.718], [0.666, 0.0, 20.719], [6.456, 0.019, 13.314], [8.416, -0.003, 13.3], [9.04, 1.603, 12.394], [5.836, 1.589, 12.286], [6.46, 4.771, 16.063], [8.415, 4.773, 16.047], [9.052, 6.365, 15.137], [5.829, 0.014, 15.158], [6.466, 3.182, 18.836], [8.417, 3.181, 18.768], [9.057, 4.774, 17.872], [5.826, 4.774, 17.912], [6.422, 1.593, 21.627], [8.362, 1.585, 21.438], [9.053, 3.18, 20.59], [5.817, 3.18, 20.678], [6.456, 3.16, 13.31], [8.416, 3.177, 13.338], [9.103, 4.754, 12.439], [5.761, 4.773, 12.507], [6.465, 1.592, 16.087], [8.417, 1.587, 16.054], [9.058, 3.177, 15.154], [5.822, 3.166, 15.154], [6.464, 0.0, 18.843], [8.419, -0.001, 18.771], [9.06, 1.588, 17.875], [5.824, 1.59, 17.924], [6.423, 4.774, 21.604], [8.362, 4.779, 21.428], [9.059, 6.366, 20.59], [5.811, 0.005, 20.684]]}, "run_times": ["r²SCAN+rVV10 relaxation of the 32-atom cell in our DFT code (32 atoms): 32 s on 16 vCPUs (Intel Xeon).", "HSE06 levels of the 32-atom cell in our DFT code (32 atoms): 36 s on 16 vCPUs (Intel Xeon).", "r²SCAN+rVV10 relaxation of a random cell of 256 atoms in our DFT code, 12 runs (256 atoms): 136 to 422 s each on 32 vCPUs (AMD EPYC, Intel Xeon).", "HSE06 levels of a random cell of 256 atoms in our DFT code, 6 runs (256 atoms): 107 to 318 s each on 32 vCPUs (AMD EPYC, Intel Xeon).", "HSE06 levels of a random cell of 256 atoms in our DFT code, 6 runs (256 atoms): 13 to 18 s each on one H100."]}